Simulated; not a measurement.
{"formula": "InTa2F11", "space_group": "Ibam", "property": "lattice thermal conductivity", "of": {"temperature_K": 300}, "method": {"name": "harmonic phonons by finite displacements in r²SCAN", "program": "Our DFT code for the forces and phonopy 4.13 for the interpolation, with our own scripts for the force constants and sums", "known_error": "In our tests of r²SCAN, 11 of 136 crystals with a measured structure had an imaginary mode, and in 7 crystals whose lowest mode was at 20i to 73i cm⁻¹, VASP's lay within 9 cm⁻¹ of it."}, "notes": ["The values leave out spin–orbit coupling.", "The remaining notes are on the crystal's structure and ground state.", "The gap of a halide in r²SCAN is typically 25 to 35% too narrow, by our tests.", "With spin–orbit coupling a gap in r²SCAN is usually too narrow, so it needn't be nearer the real one than the gap without."], "caution": "Some of these results are doubtful; see the notes after them.", "values": {"conductivity_W_per_m_K": null}, "structure": {"cell": {"a": 7.865, "b": 10.095, "c": 12.845}, "sites": [["In", "4a", 0, 0, 0.25], ["Ta", "8j", 0.1136, 0.3141, 0], ["F", "4d", 0.5, 0, 0], ["F", "8j", 0.1344, 0.7103, 0], ["F", "16k", 0.0989, 0.1807, 0.1034], ["F", "16k", 0.2366, 0.4034, 0.1051]], "relaxed_in": "r²SCAN", "starting_structure": "a calculated one from the Alexandria database"}, "ground_state": {"method": "r²SCAN", "program": "our DFT code", "energy_above_hull_meV_per_atom": 45, "magnetic_order": "none"}, "notes_on_the_results": {"notes": ["No conductivity was calculated, since the Boltzmann equation needs every phonon to be real.", "There are imaginary modes at 5 of the 5 wavevectors that were calculated. The lowest calculated mode is 38i cm⁻¹ at Γ. It has 100% of its kinetic energy on F. F moves furthest. So the crystal would distort at 0 K, unless zero-point motion prevents it. Heat can make such a structure stable, which harmonic phonons can't show."]}, "run_times": {"this_property": ["Our DFT code, r²SCAN single point, 107 runs: from 12 s (28 atoms, 4×4×4 k-mesh) to 81 s (56 atoms, 32 k-points) on 16 vCPUs (AMD EPYC), summing to 81 min.", "Our DFT code, r²SCAN DFPT permittivity and Born charges with their ground state (28 atoms, 3×3×3 k-mesh, further k-points of its own for the field's response): 24 s on 16 vCPUs (AMD EPYC).", "phonopy, phonon spectrum and thermal properties from given force constants (28 atoms): 16 s on 4 vCPUs (Intel Xeon).", "phonopy, phonon density of states from given force constants (28 atoms): 5 s on 4 vCPUs (Intel Xeon).", "Together these used 22 vCPU-hours."]}}